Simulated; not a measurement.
{"reaction": "[Ni(C₁₀H₁₃N₂O₈)]⁻ + H₂O ⇌ [Ni(C₁₀H₁₂N₂O₈)(H₂O)]²⁻ + H⁺", "what": "Loss of a proton from Ni(II) with 1 × ethylenediaminetetraacetate, at a net charge of −1", "ligand": {"name": "ethylenediaminetetraacetate", "as_a_neutral_molecule": "C₁₀H₁₆N₂O₈", "SMILES_without_its_movable_protons,_and_with_its_donors_numbered": "[O-:3]C(=[O:7])C[N:1](CC([O-:4])=[O:8])CC[N:2](CC([O-:5])=[O:9])CC([O-:6])=[O:10]"}, "about": "An equilibrium in water at 25 °C and infinite dilution, of the sort that decides what wet etches, cleans and polishes dissolve and keep in solution. A complex here has one central atom, and is given in its lowest form found, with whatever number of bound waters that has. Ions and ligands are crossed to fill series, so many of these species would really precipitate, polymerise or react further, or form too slowly to be seen, and none of that is considered.", "series": ["Loss of a proton from M(II) with 1 × ethylenediaminetetraacetate, at a net charge of −1", "Loss of a proton from Ni(II) with 1 × L, at a net charge of −1", "Loss of a proton from Ni(II) with n × ethylenediaminetetraacetate, at a net charge of +3 − 4n", "Loss of a proton from Ni(II) with 1 × ethylenediaminetetraacetate, at a net charge of q"], "method": {"solvent": "There are two models of the water, both inside a continuum. The fuller one gives each solute 12 explicit outer waters, beyond any that are bound to its centre. The other has no outer waters. The continuum has no hydrogen bonds, and hydrates small or highly charged ions too weakly, so without outer waters a reaction that neutralises charge is often too favourable by many powers of ten.", "structures": "The learned potential OrbMol-v2, with a cheap continuum and corrections from DFT, searched the number of bound waters, the donors, the protons' places, the shape and the conformation. The lowest forms were then relaxed in B3LYP-D4 by PySCF, in C-PCM water with SMD's radii, with def2-SVP on H to F, def2-TZVP on heavier atoms (less the main groups' f functions), and diffuse functions on N, chalcogens and halogens. They were ranked by their free energy in ωB97M-V, the main method, less 8 kJ/mol for each bound water, which is our estimate of its gain from outer waters. The lowest was given outer waters, as were any close second and any likely form with one or two more bound waters, which may last only among outer ones. The lowest of those was then taken, by that method and the potential's vibrations, or by DFT's own where those were in doubt. It's used in every method. The model with no outer waters uses the form from which that cluster was begun, which needn't be its own lowest. Except under its clusters, a species is described below as it is with no outer waters.", "outer_waters": "The learned potential searched about 250 arrangements of the outer waters on that form, and B3LYP-D4 relaxed the whole of the likeliest cluster in which the solute keeps its protons and ligands. Its vibrations are from one-sided differences of DFT's forces, less the potential's estimate of their anharmonic error. A solute X has the chemical potential of X(H₂O)₁₂, less that of (H₂O)₁₂ at a twelfth of the liquid's concentration. One minimum so stands for the liquid's many arrangements. Bound waters may come off as it relaxes, which leaves more than 12 outer ones, and those further ones are subtracted at water's own chemical potential. The solute's conformation isn't searched again among the waters, so it may keep an inner hydrogen bond that they would really open. A free ligand, or an ion with only water's ligands, usually has the mean of two or three independent searches. Any CCSD(T) value with outer waters is ωB97M-V's, plus what CCSD(T) changes in the reaction without them, in which each proton is for this counted as H₃O⁺ less H₂O. There is none if a species has another form among the waters.", "free_energies": "All methods share the terms for nuclear motion: a rigid rotor with B3LYP-D4's unscaled harmonic vibrations, from differences of its forces, with Grimme's free-rotor entropy for modes under about 100 cm⁻¹. Small imaginary wavenumbers, which waters' nearly free turns often give, count as real. The terms include the spin's multiplicity and the symmetry number, which for a complex and its clusters is that of its donors on the nearest ideal polyhedron, halved if it's chiral and its ligand isn't. A linear complex has the whole molecule's, if that is larger. Other forms, conformers and orbital degeneracy aren't counted. Solutes are at 1 mol/L, and water is the pure liquid.", "stand_ins": "So it searched again, with a closed-shell element standing in for the centre, for the forms and outer waters of [Ni(C₁₀H₁₃N₂O₈)]⁻, and for the forms and outer waters of [Ni(C₁₀H₁₂N₂O₈)(H₂O)]²⁻. DFT relaxed both results with the real element, and the second was taken if it was clearly lower or a new form.", "energies": "Final energies are single points by PySCF, in the def2-TZVPD basis with density fitting, in SMD's continuum of water at 25 °C, with SMD18's radii for Br and I and at least 2 Å for each metal. Elements past Kr have def2's scalar-relativistic core potentials, and there is no other relativity, no spin–orbit coupling and no counterpoise correction. The second continuum is C-PCM, with 1.2 times the van der Waals radii (1.32 Å for H, and at least 2.4 Å for metals) and no surface tensions. The values in a vacuum are on the same structures. There most ions with two or more negative charges don't bind their last electrons, which only the basis holds in. Open shells are unrestricted. Several fillings of the centre's open shell were tried where its levels lie close.", "water": "With outer waters, a water molecule's chemical potential is the step from (H₂O)₁₂ to (H₂O)₁₃, by the means of about 16 searches of each. Without them, it's that of one molecule in the continuum, at 55.34 mol/L.", "protons": "With outer waters, the proton's chemical potential is calculated, as the step from (H₂O)₁₂ to H⁺(H₂O)₁₂. Without them it isn't calculated: its hydration free energy is −1112.5 kJ/mol, which Tissandier and colleagues derived from measurements (as given by Kelly, Cramer and Truhlar, J. Phys. Chem. B 111, 408).", "properties": "Charges, spins and Wiberg's bond orders are of ωB97M-V's orbitals in SMD, in intrinsic atomic orbitals that are built on the free atoms' Hartree–Fock orbitals. The frontier levels are that calculation's too, where the lowest empty one is often a diffuse state, and the dipole is about the centre of mass.", "tests": "Of 464 species that were searched again with twice the starts, 13 came out over 14 kJ/mol lower with outer waters, which is 2.5 powers of ten in a constant, and 13 as much higher. The largest fall was 25 kJ/mol. Of 925 searches of outer waters on ions that had several, 1 ended over 25 kJ/mol above their middle one, or the lower of two. Such a stray is left out, but wouldn't be noticed in a complex with a ligand, which nearly always has only one. In 189 reactions with no outer waters, ωB97M-V/def2-QZVPPD was 2.9 kJ/mol from the main method on average (4.2% of their free energies' mean size). In 189 reactions with no outer waters, ωB97M-V by Psi4 was 0.9 kJ/mol from the main method on average (1.3% of their free energies' mean size).", "runs": "The runs below include those on rival forms, whose warnings needn't apply to the forms that are used."}, "results": [{"model": "with 12 outer waters", "equation": "[Ni(C₁₀H₁₃N₂O₈)]⁻ + H₂O ⇌ [Ni(C₁₀H₁₂N₂O₈)(H₂O)]²⁻ + H⁺", "known_error": "Against 183 pKa values of complexes and oxoacids that were measured, or follow from measured constants, ωB97M-V's values with 12 outer waters were 1.6 powers of ten off on average (26% of their mean size), with a mean error of −0.3. The other methods' average misses were: PBE0-D3(BJ) 2.2, r²SCAN-D4 2.6, CCSD(T) 2.1 (on 81). Between like-charged cases that differ only in the ion or the ligand, the 1548 changes were off by 55% of their measured mean size, and 90% of the 1221 of a power of ten or more had the right sign. Within one oxidation state, the 563 changes were off by 80% of their measured mean size, and 85% of the 362 of a power of ten or more had the right sign. The check of ωB97M-V, whose marks were 2 powers of ten, 50% and 85%, was missed. For the 29 with this case's charges, the mean error was +0.0, with a standard deviation of 1.6. For the 4 with this ion, the mean error was +0.1. For the 13 with this ligand, the mean error was −0.3, with a standard deviation of 1.9.", "scatter": "Independent searches of one solute's outer waters scatter by about 6 kJ/mol, which here is a standard deviation of about 1.4 in the value.", "pKa": {"ωB97M-V": 4.7, "PBE0-D3(BJ)": 3.6, "r²SCAN-D4": 3.5}, "agreement": "The 3 methods agree in sign, and span 1.2, or 26% of ωB97M-V's value. They share the structures and the model of the water, whose errors aren't in that spread."}, {"model": "with no outer waters", "equation": "[Ni(C₁₀H₁₃N₂O₈)]⁻ + H₂O ⇌ [Ni(C₁₀H₁₂N₂O₈)(H₂O)]²⁻ + H⁺", "known_error": "Against 184 pKa values of complexes and oxoacids that were measured, or follow from measured constants, ωB97M-V's values with no outer waters were 3.7 powers of ten off on average (61% of their mean size), with a mean error of −1.6. The other methods' average misses were: PBE0-D3(BJ) 3.7, r²SCAN-D4 3.6, LC-ωPBE-D3(BJ) 3.8, CCSD(T) 4.3 (on 98). Between like-charged cases that differ only in the ion or the ligand, the 1583 changes were off by 91% of their measured mean size, and 87% of the 1256 of a power of ten or more had the right sign. Within one oxidation state, the 564 changes were off by 118% of their measured mean size, and 85% of the 363 of a power of ten or more had the right sign. The check of ωB97M-V, whose marks were 2 powers of ten, 50% and 85%, was missed. For the 29 with this case's charges, the mean error was +2.8, with a standard deviation of 2.9. For the 4 with this ion, the mean error was +0.1. For the 13 with this ligand, the mean error was +0.3, with a standard deviation of 4.3.", "pKa": {"ωB97M-V": 3.6, "PBE0-D3(BJ)": 5.6, "r²SCAN-D4": 4.2, "LC-ωPBE-D3(BJ)": 6.9}, "agreement": "The 4 methods agree in sign, and span 3.3, or 92% of ωB97M-V's value. They share the structures and the model of the water, whose errors aren't in that spread.", "in_another_continuum": {"ωB97M-V in C-PCM": 4.3}}], "free_energy's_parts_kJ_per_mol": {"ωB97M-V energy in a vacuum": 1499.5, "ωB97M-V SMD solvation": -346.4, "the protons' cited hydration": -1112.5, "B3LYP-D4 nuclear motion, with spin and symmetry": -20.1, "total with no outer waters": 20.5, "ωB97M-V change to the model with outer waters": 6.1, "total with 12 outer waters": 26.6}, "species": [{"species": "[Ni(C₁₀H₁₃N₂O₈)]⁻", "spin": "triplet", "spins_tried": ["triplet", "singlet"], "ωB97M-V_⟨S²⟩": 2.004, "coordination_number": 6, "shape": "distorted octahedral", "opposite_each_other": ["amine N of C₁₀H₁₃N₂O₈ and carboxyl O of C₁₀H₁₃N₂O₈", "amine N of C₁₀H₁₃N₂O₈ and carboxyl O of C₁₀H₁₃N₂O₈", "carboxyl O of C₁₀H₁₃N₂O₈ and carboxyl O of C₁₀H₁₃N₂O₈"], "bonds_to_the_centre": [{"donor": "carboxyl O of C₁₀H₁₃N₂O₈", "B3LYP-D4_lengths_Å": [2.043, 2.045, 2.075, 2.199], "ωB97M-V_bond_orders": [0.19, 0.19, 0.18, 0.12]}, {"donor": "amine N of C₁₀H₁₃N₂O₈", "B3LYP-D4_lengths_Å": [2.088, 2.132], "ωB97M-V_bond_orders": [0.2, 0.17]}], "ωB97M-V_charges_e": {"Ni": 1.32, "C₁₀H₁₃N₂O₈": -2.32}, "ωB97M-V_spin_on_the_centre": 1.72, "the_ligands'_movable_protons_are_on": {"carboxyl O": 1}, "most_positive_proton": {"on": "O", "ωB97M-V_charge_e": 0.441, "B3LYP-D4_bond_length_Å": 0.978}, "ωB97M-V_levels_eV": {"highest filled": -8.965, "lowest empty": 0.881}, "ωB97M-V_dipole_D": 19.85, "ωB97M-V_SMD_solvation_energy_kJ_per_mol": -378.4, "B3LYP-D4_zero_point_energy_kJ_per_mol": 658.0, "symmetry_number": 1.0, "searched": {"relaxations by the learned potential": 972, "constitutions ranked by DFT": 96, "forms that DFT began to relax": 30}, "other_forms": [{"form": "[Ni(C₁₀H₁₃N₂O₈)(H₂O)]⁻", "spin": "triplet", "shape": "octahedral", "donors": {"amine N of C₁₀H₁₃N₂O₈": 2, "carboxyl O of C₁₀H₁₃N₂O₈": 3, "H₂O": 1}, "the_ligands'_movable_protons_are_on": {"carboxyl O": 1}, "free_energy_above_it_with_no_outer_waters_kJ_per_mol": {"ωB97M-V": 4.7, "PBE0-D3(BJ)": 3.6, "r²SCAN-D4": 3.0, "LC-ωPBE-D3(BJ)": 10.0}}], "B3LYP-D4_harmonic_wavenumbers_cm⁻¹": "34 47 51 74 91 111 144 158 166 183 193 201 215 230 269 282 302 306 320 356 364 386 393 420 466 473 507 519 525 552 562 583 603 639 653 689 722 734 738 850 878 910 926 928 932 974 980 983 986 1009 1025 1071 1126 1134 1139 1196 1200 1232 1262 1288 1289 1303 1322 1331 1337 1345 1349 1376 1396 1404 1407 1408 1417 1437 1446 1449 1456 1468 1476 1609 1614 1625 1712 3044 3051 3055 3060 3064 3065 3116 3118 3119 3121 3122 3132 3678", "B3LYP-D4_atoms_Å": "Ni 0.000 0.000 0.000; O -0.873 -1.550 -1.010; C -0.838 -1.456 -2.281; O -1.334 -2.289 -3.065; C -0.106 -0.254 -2.884; N 0.259 0.799 -1.911; C 1.692 1.124 -1.955; C 2.529 0.048 -1.236; O 3.740 -0.042 -1.518; O 1.931 -0.669 -0.363; C -0.666 1.954 -1.947; C -1.995 1.595 -1.281; N -1.777 1.171 0.124; C -2.800 0.277 0.665; C -2.183 -0.630 1.711; O -0.978 -0.856 1.773; O -3.060 -1.177 2.526; C -1.495 2.311 1.026; C -0.023 2.472 1.417; O 0.782 1.541 1.090; O 0.297 3.495 2.055; H 0.806 -0.655 -3.351; H -0.718 0.164 -3.697; H 1.861 2.068 -1.415; H 2.060 1.255 -2.985; H -0.189 2.792 -1.421; H -0.854 2.279 -2.984; H -2.479 0.768 -1.818; H -2.676 2.461 -1.328; H -3.176 -0.386 -0.128; H -3.665 0.808 1.093; H -2.053 2.188 1.966; H -1.844 3.254 0.577; H -2.620 -1.798 3.140", "forms_compared_with_outer_waters": {"about": "Each is from its own search, and as DFT left it. Their free energies are by ωB97M-V and the learned potential's vibrations, and are unsure by about 10 kJ/mol. ", "forms": [{"form": "[Ni(C₁₀H₁₃N₂O₈)]⁻", "spin": "triplet", "shape": "octahedral", "donors": {"carboxyl O of C₁₀H₁₃N₂O₈": 4, "amine N of C₁₀H₁₃N₂O₈": 2}, "the_ligands'_movable_protons_are_on": {"carboxyl O": 1}, "free_energy_kJ_per_mol": 0}, {"form": "[Ni(C₁₀H₁₃N₂O₈)(H₂O)]⁻", "spin": "triplet", "shape": "octahedral", "donors": {"amine N of C₁₀H₁₃N₂O₈": 2, "carboxyl O of C₁₀H₁₃N₂O₈": 3, "H₂O": 1}, "the_ligands'_movable_protons_are_on": {"carboxyl O": 1}, "free_energy_kJ_per_mol": 17}]}, "its_clusters_with_outer_waters": [{"hydrogen_bonds_given_to_the_outer_waters": 1, "hydrogen_bonds_taken_from_them": 10, "ωB97M-V_charge_on_them_e": -0.46, "B3LYP-D4_bonds_to_the_centre_Å": {"carboxyl O of C₁₀H₁₃N₂O₈": [2.054, 2.057, 2.059, 2.106], "amine N of C₁₀H₁₃N₂O₈": [2.088, 2.109]}, "ωB97M-V_chemical_potential_less_that_with_no_outer_waters_kJ_per_mol": -47.3}], "the_first_cluster's_B3LYP-D4_atoms_Å": "Ni 0.000 0.000 0.000; O -0.808 -1.709 -0.803; C -0.783 -1.780 -2.076; O -1.166 -2.763 -2.742; C -0.220 -0.583 -2.838; N 0.080 0.596 -1.999; C 1.473 1.046 -2.153; C 2.429 0.157 -1.342; O 3.659 0.229 -1.572; O 1.922 -0.585 -0.441; C -0.966 1.645 -2.082; C -2.196 1.256 -1.255; N -1.825 1.044 0.167; C -2.688 0.136 0.932; C -1.867 -0.575 1.995; O -0.634 -0.665 1.895; O -2.532 -1.103 2.974; C -1.571 2.311 0.885; C -0.094 2.636 1.091; O 0.759 1.743 0.791; O 0.197 3.756 1.567; H 0.700 -0.935 -3.327; H -0.923 -0.321 -3.643; H 1.572 2.064 -1.751; H 1.795 1.070 -3.205; H -0.538 2.585 -1.710; H -1.272 1.814 -3.127; H -2.636 0.325 -1.636; H -2.960 2.045 -1.347; H -3.082 -0.650 0.272; H -3.548 0.642 1.399; H -2.019 2.270 1.889; H -2.048 3.156 0.366; H -1.905 -1.693 3.578; O -1.684 5.708 2.028; H -2.393 5.305 2.550; H -1.042 4.974 1.870; O -4.120 -3.350 1.727; H -3.946 -2.567 2.272; H -3.240 -3.543 1.322; O 0.379 -3.923 2.510; H 1.127 -3.405 2.138; H -0.303 -3.952 1.794; O 2.866 4.249 2.233; H 1.923 4.134 1.974; H 3.174 3.322 2.304; O -1.668 -5.248 -1.733; H -1.518 -4.348 -2.121; H -2.551 -5.509 -2.035; O 4.844 -0.281 0.906; H 4.503 -0.168 -0.013; H 4.424 -1.104 1.212; O -1.622 -3.833 0.647; H -1.357 -3.021 0.143; H -1.682 -4.514 -0.062; O -1.038 -2.595 4.362; H -0.433 -2.068 4.907; H -0.455 -3.078 3.705; O 4.715 2.108 -3.281; H 4.665 2.947 -2.799; H 4.309 1.447 -2.669; O 2.581 -2.332 1.652; H 2.375 -1.799 0.854; H 2.358 -1.729 2.399; O 3.061 1.417 2.248; H 2.298 1.539 1.635; H 3.717 0.871 1.754; O 1.667 -0.561 3.619; H 0.798 -0.551 3.175; H 2.158 0.200 3.230"}, {"species": "[Ni(C₁₀H₁₂N₂O₈)(H₂O)]²⁻", "spin": "triplet", "spins_tried": ["triplet", "singlet"], "ωB97M-V_⟨S²⟩": 2.004, "coordination_number": 6, "shape": "octahedral", "opposite_each_other": ["H₂O and amine N of C₁₀H₁₂N₂O₈", "amine N of C₁₀H₁₂N₂O₈ and carboxyl O of C₁₀H₁₂N₂O₈", "carboxyl O of C₁₀H₁₂N₂O₈ and carboxyl O of C₁₀H₁₂N₂O₈"], "bonds_to_the_centre": [{"donor": "carboxyl O of C₁₀H₁₂N₂O₈", "B3LYP-D4_lengths_Å": [2.051, 2.062, 2.097], "ωB97M-V_bond_orders": [0.18, 0.18, 0.17]}, {"donor": "amine N of C₁₀H₁₂N₂O₈", "B3LYP-D4_lengths_Å": [2.102, 2.199], "ωB97M-V_bond_orders": [0.19, 0.17]}, {"donor": "H₂O", "B3LYP-D4_lengths_Å": [2.087], "ωB97M-V_bond_orders": [0.17]}], "ωB97M-V_charges_e": {"Ni": 1.32, "C₁₀H₁₂N₂O₈": -3.3, "H₂O": -0.02}, "ωB97M-V_spin_on_the_centre": 1.72, "most_positive_proton": {"on": "O", "ωB97M-V_charge_e": 0.413, "B3LYP-D4_bond_length_Å": 0.969}, "ωB97M-V_levels_eV": {"highest filled": -8.805, "lowest empty": 0.944}, "ωB97M-V_dipole_D": 15.02, "ωB97M-V_SMD_solvation_energy_kJ_per_mol": -755.6, "B3LYP-D4_zero_point_energy_kJ_per_mol": 690.5, "symmetry_number": 0.5, "searched": {"relaxations by the learned potential": 3888, "constitutions ranked by DFT": 242, "forms that DFT began to relax": 43}, "other_forms": [{"form": "[Ni(C₁₀H₁₂N₂O₈)]²⁻", "spin": "triplet", "shape": "octahedral", "donors": {"carboxyl O of C₁₀H₁₂N₂O₈": 4, "amine N of C₁₀H₁₂N₂O₈": 2}, "free_energy_above_it_with_no_outer_waters_kJ_per_mol": {"ωB97M-V": -16.5, "PBE0-D3(BJ)": -12.9, "r²SCAN-D4": -12.7, "LC-ωPBE-D3(BJ)": -20.0}}], "B3LYP-D4_harmonic_wavenumbers_cm⁻¹": "29 42 45 58 73 99 108 128 147 149 172 177 188 218 221 238 248 273 287 290 307 324 356 361 370 392 434 445 463 471 507 519 551 564 589 608 617 630 668 719 725 737 743 846 880 928 931 933 941 973 982 984 991 996 1014 1040 1080 1110 1135 1140 1196 1241 1274 1285 1290 1309 1332 1335 1348 1351 1360 1385 1404 1407 1410 1413 1423 1438 1444 1450 1453 1470 1476 1569 1604 1607 1619 1631 2944 3030 3033 3041 3050 3053 3060 3102 3112 3115 3120 3127 3132 3806", "B3LYP-D4_atoms_Å": "Ni 0.000 0.000 0.000; O 1.208 -1.431 0.837; C 1.563 -2.363 0.045; O 2.348 -3.287 0.345; C 0.951 -2.380 -1.360; N 0.238 -1.143 -1.747; C -1.130 -1.414 -2.211; C -2.084 -1.654 -1.031; O -1.741 -1.165 0.096; O -3.149 -2.271 -1.246; C 1.031 -0.277 -2.642; C 2.167 0.373 -1.869; N 1.709 1.190 -0.706; C 2.893 1.385 0.161; C 2.772 2.252 1.424; O 3.862 2.684 1.872; O 1.646 2.464 1.965; C 1.151 2.482 -1.159; C -0.352 2.464 -1.441; O -1.036 1.507 -0.952; O -0.833 3.414 -2.094; H 1.741 -2.620 -2.089; H 0.248 -3.226 -1.372; H -1.171 -2.268 -2.907; H -1.507 -0.530 -2.744; H 1.456 -0.855 -3.480; H 0.362 0.478 -3.073; H 2.838 -0.406 -1.483; H 2.765 0.999 -2.552; H 3.224 0.394 0.504; H 3.720 1.809 -0.435; H 1.684 2.857 -2.048; H 1.281 3.229 -0.364; O -0.355 0.866 1.866; H 0.405 1.528 1.928; H -1.163 1.401 1.832", "forms_compared_with_outer_waters": {"about": "Each is from its own search, and as DFT left it. Their free energies are by ωB97M-V and the learned potential's vibrations, and are unsure by about 10 kJ/mol. ", "forms": [{"form": "[Ni(C₁₀H₁₂N₂O₈)(H₂O)]²⁻", "spin": "triplet", "shape": "octahedral", "donors": {"carboxyl O of C₁₀H₁₂N₂O₈": 3, "amine N of C₁₀H₁₂N₂O₈": 2, "H₂O": 1}, "free_energy_kJ_per_mol": 0}, {"form": "[Ni(C₁₀H₁₂N₂O₈)]²⁻", "spin": "triplet", "shape": "octahedral", "donors": {"carboxyl O of C₁₀H₁₂N₂O₈": 4, "amine N of C₁₀H₁₂N₂O₈": 2}, "free_energy_kJ_per_mol": 4}]}, "its_clusters_with_outer_waters": [{"hydrogen_bonds_given_to_the_outer_waters": 1, "hydrogen_bonds_taken_from_them": 10, "ωB97M-V_charge_on_them_e": -0.61, "B3LYP-D4_bonds_to_the_centre_Å": {"carboxyl O of C₁₀H₁₂N₂O₈": [2.065, 2.067, 2.081], "amine N of C₁₀H₁₂N₂O₈": [2.107, 2.177], "H₂O": [2.062]}, "ωB97M-V_chemical_potential_less_that_with_no_outer_waters_kJ_per_mol": -39.2}], "the_first_cluster's_B3LYP-D4_atoms_Å": "Ni 0.000 0.000 0.000; O 1.368 -1.365 0.728; C 1.553 -2.383 -0.007; O 2.314 -3.337 0.287; C 0.791 -2.478 -1.325; N -0.005 -1.283 -1.671; C -1.424 -1.609 -1.879; C -2.160 -1.765 -0.544; O -1.628 -1.207 0.473; O -3.250 -2.374 -0.523; C 0.608 -0.466 -2.740; C 1.824 0.273 -2.203; N 1.520 1.162 -1.040; C 2.807 1.430 -0.359; C 2.846 2.306 0.900; O 4.004 2.552 1.322; O 1.787 2.717 1.459; C 0.868 2.411 -1.486; C -0.653 2.337 -1.551; O -1.223 1.371 -0.947; O -1.258 3.251 -2.153; H 1.512 -2.715 -2.123; H 0.131 -3.354 -1.237; H -1.560 -2.516 -2.490; H -1.910 -0.776 -2.405; H 0.923 -1.096 -3.590; H -0.149 0.233 -3.116; H 2.577 -0.455 -1.873; H 2.283 0.864 -3.014; H 3.235 0.463 -0.062; H 3.517 1.884 -1.074; H 1.258 2.739 -2.463; H 1.085 3.208 -0.763; O -0.161 1.040 1.773; H 0.496 1.783 1.670; H -1.063 1.433 1.942; O -4.954 -0.680 0.936; H -4.420 -1.381 0.500; H -4.625 0.149 0.519; O -3.785 1.601 -0.145; H -2.872 1.433 -0.490; H -4.088 2.353 -0.699; O -3.775 -0.332 3.438; H -4.244 -0.512 2.587; H -3.006 -0.949 3.422; O -3.933 3.742 -1.917; H -4.351 3.542 -2.768; H -2.970 3.541 -2.048; O -2.614 1.950 2.351; H -3.005 1.180 2.833; H -3.098 1.953 1.494; O 2.884 -1.149 2.982; H 3.140 -2.090 3.109; H 2.370 -1.181 2.136; O 2.768 -5.480 -1.365; H 3.575 -5.263 -1.854; H 2.598 -4.686 -0.802; O 3.350 -3.883 2.753; H 4.279 -4.128 2.622; H 3.001 -3.706 1.843; O 5.234 0.186 2.243; H 4.422 -0.297 2.521; H 4.890 1.031 1.885; O 0.511 -0.217 4.083; H 0.253 0.247 3.249; H 1.372 -0.633 3.849; O -1.541 -1.987 3.127; H -0.802 -1.465 3.507; H -1.549 -1.757 2.169; O 1.853 2.456 4.279; H 1.880 2.612 3.310; H 1.423 1.584 4.365"}], "run_times": ["a search by a learned potential (OrbMol-v2, with a cheap continuum), with single points and forces by B3LYP-D4 in C-PCM water in PySCF, 6 runs (42 to 46 atoms): 3,696 to 4,377 s each on 16 vCPUs (AMD EPYC, Intel Xeon).", "relaxation of the likeliest forms by B3LYP-D4 in C-PCM water, in PySCF, 7 runs (39 to 40 atoms): 404 to 2,911 s each on 32 vCPUs (AMD EPYC, Intel Xeon).", "a search by a learned potential (OrbMol-v2, with a cheap continuum and a closed-shell stand-in for the centre), with single points and forces by B3LYP-D4 in C-PCM water in PySCF, 5 runs (42 to 46 atoms): 3,030 to 4,849 s each on 16 vCPUs (AMD EPYC, Intel Xeon).", "relaxation of the likeliest forms by B3LYP-D4 in C-PCM water, in PySCF, 7 runs (36 to 39 atoms): 356 to 3,748 s each on 16 vCPUs (AMD EPYC, Intel Xeon).", "a search by a learned potential, with no result as it passed its time limit: 5,404 s on 16 vCPUs (AMD EPYC).", "a search by a learned potential (OrbMol-v2, with a cheap continuum and a closed-shell stand-in for the centre), with single points and forces by B3LYP-D4 in C-PCM water in PySCF (46 atoms): 4,808 s on 32 vCPUs (AMD EPYC).", "a search by a learned potential (OrbMol-v2, with a cheap continuum), with single points by B3LYP-D4 in C-PCM water in PySCF (3 atoms): 18 s on 8 vCPUs (AMD EPYC).", "relaxation of the likeliest forms by B3LYP-D4 in C-PCM water, in PySCF (3 atoms): 17 s on 4 vCPUs (AMD EPYC).", "vibrations by B3LYP-D4 in C-PCM water, in PySCF (3 atoms): 5 s on 4 vCPUs (AMD EPYC).", "def2-TZVPD single points in PySCF, in four functionals in SMD water, and in ωB97M-V also in C-PCM and a vacuum (3 atoms): 11 s on 4 vCPUs (AMD EPYC).", "def2-TZVPD single points in PySCF, in four functionals in SMD water, and in ωB97M-V also in C-PCM and a vacuum, 18 runs (33 to 40 atoms): 1,063 to 3,432 s each on 16 vCPUs (AMD EPYC, Intel Xeon).", "vibrations by B3LYP-D4 in C-PCM water, in PySCF, 8 runs (33 to 37 atoms): 862 to 2,170 s each on 32 vCPUs (AMD EPYC, Intel Xeon).", "a search for forms with more bound waters by a learned potential (OrbMol-v2, with a cheap continuum), with single points by B3LYP-D4 in C-PCM water in PySCF, 2 runs (36 to 37 atoms): 245 to 290 s each on 16 vCPUs (AMD EPYC, Intel Xeon).", "a search of outer waters by a learned potential (OrbMol-v2, with a cheap continuum), 4 runs (69 to 73 atoms): 888 to 2,407 s each on 32 vCPUs (AMD EPYC, Intel Xeon).", "relaxation with outer waters by B3LYP-D4 in C-PCM water, in PySCF, 8 runs (69 to 73 atoms): 2,340 to 5,306 s each on 32 vCPUs (AMD EPYC, Intel Xeon).", "a search of outer waters by a learned potential (OrbMol-v2, with a cheap continuum), with a closed-shell stand-in for the centre, 4 runs (69 to 73 atoms): 1,711 to 2,785 s each on 32 vCPUs (AMD EPYC, Intel Xeon).", "def2-TZVPD single points in PySCF, in three functionals in SMD water, 4 runs (69 to 73 atoms): 2,017 to 2,419 s each on 60 vCPUs (Intel Xeon).", "vibrations with outer waters by B3LYP-D4 in C-PCM water, in PySCF, 18 runs (70 to 72 atoms): 2,973 to 6,342 s each on 32 vCPUs (AMD EPYC, Intel Xeon).", "a search by a learned potential (OrbMol-v2, with a cheap continuum), with single points by B3LYP-D4 in C-PCM water in PySCF, 2 runs (45 atoms): 1,676 to 1,729 s each on 16 vCPUs (AMD EPYC, Intel Xeon).", "a search by a learned potential (OrbMol-v2, with a cheap continuum and a closed-shell stand-in for the centre), with single points by B3LYP-D4 in C-PCM water in PySCF, 2 runs (45 atoms): 2,098 to 2,464 s each on 16 vCPUs (AMD EPYC)."]}